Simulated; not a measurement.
{"film": "amorphous In–Ga oxide (In:Ga = 3:1)", "defect": "one H in an oxygen vacancy", "series": "Single H atoms in oxygen vacancies in amorphous In–Ga oxide (In:Ga = 3:1), from site to site", "method": "Plane-wave PAW DFT in our DFT code, at the one k-point (¼, ¼, ¼) and at the film's own fixed lattice. r²SCAN found the structures, with the middle of a smooth cutoff at 330 eV in the searches and then at 540 eV. HSE06, DD-PBE0 and HISS are single points at those structures, at 510 eV. DD-PBE0 has 1/ε∞ = 0.255 of exact exchange, by the film's calculated ε∞, and HISS is a double range-separated hybrid. An even number of electrons was relaxed without spin, and then tested for a lower magnetic state in r²SCAN, but in the hybrids only at saddles with a narrow gap. \"HSE06, relaxed\" is no single point, but has each structure converged again in HSE06. At each charge DFT relaxed starting structures about the site, and for a full shell that stayed there a learned potential proposed more. The lowest form at the site was taken, which needn't be the lowest in the cell. Where hops were searched, it then settled, step by step, into any lower minimum that it reaches with its electrons kept, either over less than 0.2 eV or, if that minimum is no hop away, by a way no higher than its lowest hop. Values are for the settled form unless they say otherwise. Only forms with the H on metal were searched, and a hydroxyl beside trapped electrons may lie lower. Further electrons count as the defect's if a metal within 4.2 Å of the H has a good share of them, so their trap may be a new bond beside it. Some starts at −1 moved metals or an O by 1 to 3 Å to make room for one, and how fast such a form arises is unknown. The learned potential followed up only the first round of those starts, and only where that gave a new or lower form. A formation energy has the Fermi level at the conduction edge, counts O from ½O₂ and H from ½H₂ at rest, and has Kumagai and Oba's correction for a charge's images. A level (q/q′) is the Fermi level at which those charges tie. Levels are counted from the same method's conduction edge in the perfect cell, with its atoms at rest, so a negative one is in the gap and a positive one in the band. That edge is at Γ, from a 2×2×2 mesh. Electrons that spread over more than a quarter of the atoms are the band's, and give no value. Atoms' shares and charges, lengths and harmonic wavenumbers are r²SCAN's. A free energy adds the ideal gas and three modes for each atom that comes or goes, and no other change in the film's vibrations or edges. To see whether the glass itself had relaxed, each full shell's form was undone, with any missing O put back in the best of up to 25 holes. A form one hop away wasn't, and may include such a gain. It's the end of one of the lowest few hops, and others may end lower. In, Ga and Zn count as bonded to O within 2.65, 2.35 and 2.5 Å, and to H within 2.45, 2.2 and 2.25. A bond to O is broken or made if it passes that by 0.15 Å on both sides. Coordinates are in Å from the O, the vacant site, the H or the middle of two H.", "film's_making": "The film is modelled by 8 cubic, periodic and stoichiometric cells of 180 atoms, with no surface and no hydrogen of their own. A learned potential cooled each from a melt, at 10 K/ps from 1,900 to 700 K, at no pressure. r²SCAN relaxed the cells to zero pressure, though a cube keeps a shear stress of about 1 GPa, and aged them: it put a vacancy (neutral, and +2) or a proton at each O, or a hydride beside each metal atom, relaxed, undid that and relaxed again, and kept any form that was over 0.04 eV lower with no O–O or metal–metal bond. A wider search can still find lower ones. A sputtered or ALD film isn't made so, and its structure may differ.", "known_errors": "At 34 sites r²SCAN's search was repeated with twice the effort and another seed. Of their 60 forms, 49 kept their energy within 0.05 eV. Seven came out lower, by up to 0.4 eV (about 30% of r²SCAN's gap), and four higher, by up to 0.75. Forms in five compositions were relaxed again in cells eight times as large, in r²SCAN at the lower cutoff and with no new search. Some bare vacancies then gave their electrons to the band, and fell by 0.4 to 1.5 eV (30% of r²SCAN's gap or more), so the small cell can hold forms that a film wouldn't. They were all three neutral ones whose filled level lay within 0.3 eV of the conduction edge, three of 13 from there to 0.7, and seven of nine at +1 within 0.6, but none of 13 deeper forms. With electrons kept at the defect, 39 levels moved by 0.05 eV (root mean square; 4% of that gap), and 81 formation energies by 0.06, but 20 others, in which more than five atoms move over 0.5 Å, by 0.18 (15%). At the same structures, 16 r²SCAN levels differed in VASP by 0.04 eV, and 40 formation energies by 0.07 (root mean squares; 3 and 5% of the gap). From each method's conduction edge, 29 levels lay on average 0.57 eV higher in r²SCAN than in the RPA with G₀W₀'s edge, and 0.40 higher in HSE06 (19 and 14% of G₀W₀'s gap). DD-PBE0's and HISS's differed from the RPA's by 2 and 5% of it (root mean squares), though their gaps are 17% wider. Those tests were made before starts that rearrange the film were added at −1. With about twice the starts, that form's energy then stayed within 0.05 eV at 11 of 16 sites, fell at two, by up to 0.7 eV (about half of r²SCAN's gap), and rose at three, by up to 0.5. In cells eight times as large, 20 forms with two electrons trapped beside one H were relaxed again too. Five of the nine whose filled level lay over r²SCAN's conduction edge or within 0.3 eV of it gave them to the band, but none of 11 deeper ones. With their electrons kept, their levels moved by 0.05 eV (root mean square; 3% of r²SCAN's gap). ", "lab_check": "We found no measured thermodynamic level or formation energy of this defect in an amorphous film, so those and their trends with composition are unchecked. In crystalline ZnO, r²SCAN makes H on an O site a shallow donor, as is observed. Five of hydrogen's harmonic wavenumbers in crystalline ZnO and In₂O₃ were 5.3% from measured ones in r²SCAN (root mean square, with the stretches' anharmonicity taken out), which just misses our bar of 5%. This defect's two were 8% low and 5% high. HSE06's gap of amorphous InGaZnO₄ is 21% under measured ones, and DD-PBE0's and HISS's are 8 to 9% over.", "cell": {"atoms": "In54 Ga18 O108", "side_Å": 13.21, "film's_density_g/cm³": 6.51}, "site": "cell 5, site 78 (In3Ga), an O that was chosen at random, apart from its cell's others", "that_O_in_the_perfect_film": {"its_metals_(and_how_many_O_each_has)": "Ga at 2.01 Å (6 O), In at 2.07 Å (6 O), In at 2.08 Å (5 O), In at 2.28 Å (5 O)", "Bader_charge_e": -1.28, "electron's_potential_energy_over_the_mean_at_O_eV": -0.27, "atoms_within_3.5_Å_xyz": "O 0.00 0.00 0.00; Ga 1.17 0.99 1.31; In 1.17 -0.69 -1.56; In -1.44 -1.49 0.11; In -1.60 1.62 -0.08; O 0.22 2.47 0.47; O 2.69 0.42 -0.09; O 0.24 -2.67 -0.65; O 0.04 0.41 2.76; O -2.64 0.08 0.94; O -1.54 1.49 -2.17; O 2.25 -0.51 2.34; O -2.50 -1.64 -1.64; O 1.93 1.05 -2.67; O -0.10 -1.50 -3.15"}, "cell's_gap_eV": {"r²SCAN": 1.24, "HSE06": 2.21, "DD-PBE0": 2.95, "HISS": 3.14, "HSE06, relaxed": 2.24}, "calculated_static_permittivity_in_the_correction": 15.0, "charges": [{"charge": "+1", "starting_structures": "28", "hydrogen_is": "H on metal", "hydrogen": [{"nearest_O_Å": 2.373, "its_metals": "In at 1.86 Å (5 O), In at 1.91 Å (4 O)", "Bader_charge_e": -0.44}], "from_the_chosen_site_Å": 0.38, "film's_change": {"furthest_move": "O by 0.57 Å", "move_over_0.5_Å": "1 O"}, "atoms_within_3.5_Å_xyz": "H 0.00 0.00 0.00; In 1.27 -0.63 -1.21; In -1.30 -1.34 0.40; O 0.24 2.28 0.62; Ga 1.31 1.14 1.73; O 0.38 -2.54 -0.25; In -1.84 1.90 0.10; O 2.63 0.45 0.35; O -2.44 0.20 1.19; O -1.38 1.47 -1.89; O 0.11 0.43 3.00; O -2.32 -1.69 -1.34; O 0.05 -1.47 -2.81; O 2.07 1.11 -2.29; In -1.77 -0.40 -2.96", "H's_wavenumbers_cm⁻¹": [1378, 1214, 528], "formation_energy_eV": {"r²SCAN": 2.73, "HSE06": 2.74, "DD-PBE0": 3.08, "HISS": 3.45, "HSE06, relaxed": 2.76}, "of_which_the_images'_correction_in_r²SCAN_eV": 0.08, "a_lower_form_one_hop_away": {"hop": "from H on metal to a hydroxyl", "barrier_in_r²SCAN_eV": 1.09, "formation_energy_eV": {"r²SCAN": 1.77, "HSE06": 1.76, "DD-PBE0": 2.11, "HISS": 2.64, "HSE06, relaxed": 1.78}}, "to_add_for_a_free_energy_eV": {"for its O, against 0.2 bar of O₂": {"100 °C": -0.4}, "for its H, against 0.05 bar of H₂": {"100 °C": 0.31, "250 °C": 0.43}, "note": "Those two gases can't be in equilibrium together. In H₂, water sets a far lower potential for O, which wasn't calculated."}}, {"charge": "0", "starting_structures": "9, of which 7 gave electrons to the conduction band", "hydrogen_is": "H on metal", "hydrogen": [{"nearest_O_Å": 2.272, "its_metals": "Ga at 1.54 Å (3 O)", "Bader_charge_e": -0.38}], "trapped_electrons": {"of_the_highest_filled_level": "In with 4 O has 31% (and gains 0.44 e)"}, "has_settled_at_another_O_site": {"its_metals_(and_how_many_O_each_has)": "Ga at 1.95 Å (6 O), In at 2.00 Å (4 O), In at 2.08 Å (5 O)", "Bader_charge_e": -1.28, "electron's_potential_energy_over_the_mean_at_O_eV": 0.0}, "from_the_chosen_site_Å": 1.39, "film's_change": {"furthest_move": "O by 3.01 Å", "move_over_0.5_Å": "6 O and 1 In", "bonds_broken": "6 In–O and 2 Ga–O", "bonds_made": "9 In–O"}, "trapped_electrons'_Kohn–Sham_level_eV": {"r²SCAN": 0.17, "HSE06": -0.2, "DD-PBE0": -0.86, "HISS": -0.63, "HSE06, relaxed": -0.48}, "formation_energy_eV": {"r²SCAN": 4.44, "HSE06": 4.27, "DD-PBE0": 4.29, "HISS": 4.58, "HSE06, relaxed": 4.22}}, {"charge": "−1", "starting_structures": "74, of which 47 gave electrons to the conduction band and 1 went to another place or bonding", "hydrogen_is": "H on metal", "hydrogen": [{"nearest_O_Å": 2.474, "its_metals": "Ga at 1.88 Å (5 O), In at 1.92 Å (4 O), In at 2.25 Å (5 O)", "Bader_charge_e": -0.49}], "trapped_electrons": {"of_the_highest_filled_level": "In with 4 O has 19% (and gains 0.57 e), In with 4 O has 16% (and gains 0.51 e)", "closest_of_those_metals": "In–In at 2.91 Å, against 3.61 in the perfect film"}, "from_the_chosen_site_Å": 0.69, "film's_change": {"furthest_move": "O by 1.37 Å", "move_over_0.5_Å": "2 O and 1 In", "bonds_broken": "2 In–O", "bonds_made": "2 In–O"}, "atoms_within_3.5_Å_xyz": "H 0.00 0.00 0.00; Ga 0.85 1.41 0.91; In -1.61 -0.92 -0.49; In 0.94 -0.14 -2.04; O 0.04 -2.10 -1.30; O -0.25 0.83 2.33; O 2.35 0.83 -0.59; O -0.15 2.62 -0.17; O 1.98 -0.05 1.89; O -0.83 0.97 -2.44; O -2.79 0.60 0.29; Ga 0.44 -0.84 2.98; In -2.12 2.24 -0.98; Ga 3.22 -0.43 0.53; O 0.82 -2.57 2.11; In 1.29 -3.20 0.06", "H's_wavenumbers_cm⁻¹": [1361, 915, 720], "trapped_electrons'_Kohn–Sham_level_eV": {"r²SCAN": -0.19, "HSE06": -0.71, "DD-PBE0": -1.4, "HISS": -1.22, "HSE06, relaxed": -0.82}, "formation_energy_eV": {"r²SCAN": 4.37, "HSE06": 4.1, "DD-PBE0": 3.8, "HISS": 4.22, "HSE06, relaxed": 4.06}, "of_which_the_images'_correction_in_r²SCAN_eV": 0.07, "to_add_for_a_free_energy_eV": {"for its O, against 0.2 bar of O₂": {"100 °C": -0.4}, "for its H, against 0.05 bar of H₂": {"100 °C": 0.3}, "note": "Those two gases can't be in equilibrium together. In H₂, water sets a far lower potential for O, which wasn't calculated."}}], "level_(+1/−1)_from_the_conduction_edge_eV": {"r²SCAN": 0.82, "HSE06": 0.68, "DD-PBE0": 0.36, "HISS": 0.39, "HSE06, relaxed": 0.65}, "that_level_with_the_lower_forms_one_hop_away_eV": {"r²SCAN": 1.3, "HSE06": 1.17, "DD-PBE0": 0.85, "HISS": 0.79, "HSE06, relaxed": 1.14}, "stable_charge_at_the_conduction_edge,_before_any_hop": {"r²SCAN": "+1", "HSE06": "+1", "DD-PBE0": "+1", "HISS": "+1", "HSE06, relaxed": "+1"}, "those_methods_agree_on_it": true, "formation_energy_of_this_site's_vacancy_with_no_H,_before_any_settling_elsewhere,_by_charge_eV": {"+2": {"r²SCAN": 2.31, "HSE06": 2.41, "DD-PBE0": 3.08, "HISS": 3.53, "HSE06, relaxed": 2.48}, "0": {"r²SCAN": 3.12, "HSE06": 3.01, "DD-PBE0": 3.06, "HISS": 3.61, "HSE06, relaxed": 2.99}}, "energy_of_filling_it_from_H₂,_for_each_H,_with_electrons_at_the_conduction_edge_eV": {"from charge 0 to +1": {"r²SCAN": -0.39, "HSE06": -0.27, "DD-PBE0": 0.02, "HISS": -0.16, "HSE06, relaxed": -0.22}, "from charge +2 to +1": {"r²SCAN": 0.42, "HSE06": 0.33, "DD-PBE0": -0.01, "HISS": -0.08, "HSE06, relaxed": 0.28}}, "notes": ["At charge 0, in r²SCAN, HSE06 and relaxed HSE06, the highest filled level lies over the conduction edge or within 0.6 eV of it, so in a larger cell the band may take its electrons.", "At charge −1, in r²SCAN, the highest filled level lies over the conduction edge or within 0.3 eV of it, so in a larger cell the band may take its electrons."], "note_on_the_runs": "A run of rough relaxations has up to four, with the time of all and the steps of the longest.", "run_times": ["rough r²SCAN relaxations of a search, in our DFT code, 14 runs (180 atoms): 71 to 424 s each on 8 vCPUs (AMD EPYC).", "relaxations with a learned potential, and not DFT, 2 runs (180 atoms): 9 to 10 s each on one shared H100.", "rough r²SCAN relaxations of a search, in our DFT code, 26 runs (180 atoms): 217 to 2,217 s each on 4 vCPUs (AMD EPYC, Intel Xeon).", "r²SCAN relaxation and single point, in our DFT code, 3 runs (180 atoms): 186 to 407 s each on 8 vCPUs (AMD EPYC).", "single points in HSE06, DD-PBE0, HISS, with the search for lower states, in our DFT code, 2 runs (180 atoms): 44 to 48 s each on one H200.", "HSE06 relaxation and single point, in our DFT code, 2 runs (180 atoms): 23 to 26 s each on one H200.", "r²SCAN force constants by finite differences, in our DFT code, 3 runs (180 atoms): 225 to 325 s each on 8 vCPUs (AMD EPYC).", "single points in HSE06, DD-PBE0, HISS, with the search for lower states, in our DFT code (180 atoms): 100 s on one H100.", "HSE06 relaxation and single point, in our DFT code (180 atoms): 44 s on one H100.", "single points in HSE06, DD-PBE0, HISS, with the search for lower states, in our DFT code (180 atoms): 2,882 s on 16 vCPUs (Intel Xeon).", "HSE06 relaxation and single point, in our DFT code (180 atoms): 550 s on 16 vCPUs (AMD EPYC).", "the molecule O₂ in each method, in our DFT code (2 atoms): 43 s on one H200.", "the molecule H₂ in each method, in our DFT code (2 atoms): 44 s on one H200.", "r²SCAN relaxation and single point, in our DFT code (180 atoms): 12 s on one H200.", "single points in r²SCAN, HSE06, DD-PBE0, HISS, with the search for lower states, in our DFT code (180 atoms): 145 s on one H200.", "single points in HSE06, with the search for lower states, in our DFT code (180 atoms): 40 s on one H200."]}